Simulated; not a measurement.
{"formula": "U3Co2Si7", "space_group": "Cmmm", "property": "magnetic ground state among collinear orders", "method": {"name": "r²SCAN", "program": "dft", "known_error": "On compounds of Ce, Yb and the actinides in our tests, it told rightly whether a magnet has a net moment or is an antiferromagnet in 29 of 41, and gave moments to 30 of 43 that have no magnetic order."}, "notes": ["The moments are spins alone, and a site's is that within a sphere whose radius is about 0.4 of its atom's shortest bond.", "A label such as U1 counts that element's sites, in the structure's order.", "The values with spin–orbit coupling rest on a further run, with no atom moved and the spins started along c. All the others leave it out.", "A partly filled 5f shell has several states in r²SCAN, and a calculation can end in one that is up to 0.1 eV per atom above the lowest, with another gap and another ranking of the magnetic orders. In our tests, r²SCAN's volumes for metals with moments on uranium ran from 4% too small to 7% too large.", "The moments on uranium are the spins alone, without the orbital moment, which opposes the spin and is usually as large or larger. The real moments on uranium, and their order, may be quite different, and in many such metals they vanish.", "The fillings of the 5f orbitals in these states weren't compared, so some of the difference between them may not be a coupling of the spins.", "DFT can miss strong correlation in the 5f bands of uranium, so the real states at the Fermi level may be quite different.", "r²SCAN can give a metal moments that are too large, or that the real one lacks, and can choose the wrong order."], "caution": "Some of these results are doubtful; see the notes after them.", "structure": {"cell": {"a": 3.961, "b": 24.695, "c": 4.017}, "sites": [["U", "2a", 0, 0, 0], ["U", "4j", 0, 0.3163, 0.5], ["Co", "4i", 0, 0.1289, 0], ["Si", "2c", 0.5, 0, 0.5], ["Si", "4i", 0, 0.2213, 0], ["Si", "4i", 0, 0.4134, 0], ["Si", "4j", 0, 0.0872, 0.5]], "relaxed_in": "r²SCAN", "starting_structure": "a calculated one from the Materials Project"}, "values": {"magnetic_order": "antiferromagnetic", "kind_of_order_is_decided_in_this_method": true, "net_moment_μB_per_formula_unit": 0.0, "site_moments_μB": {"U1": [1.62, -1.62], "U2": [2.16, -2.16], "Co": [0.08, -0.08]}, "with_spin_orbit": {"sizes_of_spin_moments_μB": {"U": {"from": 1.39, "to": 1.97}}}, "without_it_on_the_same_k_points": {"sizes_of_spin_moments_μB": {"U": {"from": 1.62, "to": 2.16}}}, "list_of_orders": [{"order": "the ground state's order (spins opposed in all of the U2–U2 pairs at 3.82 Å, all of the U1–U1 pairs at 4.03 Å and half of the U1–U2 pairs at 5.34 Å)", "energy_meV_per_magnetic_atom": -43}, {"order": "spins opposed in none of the U2–U2 pairs at 3.82 Å, none of the U1–U1 pairs at 4.03 Å and all of the U1–U2 pairs at 5.34 Å", "energy_meV_per_magnetic_atom": -1.9}, {"order": "spins opposed in half of the U2–U2 pairs at 3.82 Å, none of the U1–U1 pairs at 4.03 Å and half of the U1–U2 pairs at 5.34 Å", "energy_meV_per_magnetic_atom": -1.8}, {"order": "parallel spins", "energy_meV_per_magnetic_atom": 0}]}, "ground_state": {"method": "r²SCAN", "program": "dft", "energy_above_hull_meV_per_atom": 0}, "notes_on_the_results": {"notes": ["By their coarse meshes of k-points, the list's energies can be several meV off.", "Spins are opposed in all of the U2–U2 pairs at 3.83 Å and in none of the U1–U1 pairs at 3.96 Å.", "This is the lowest state found from ten collinear starts. The list's distances and energies, per U, are from rougher runs with fewer k-points, on the structure relaxed from parallel spins. With the two compared states relaxed and with the full k-points, this state lies 47 meV per U below parallel spins. The list leaves out further states, from +10.7 up.", "In its magnetic order, a distortion strains the crystal by up to 0.4% and shifts atoms by up to 0.08 Å, which is averaged out in the structure that is given."]}}